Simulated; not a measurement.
{"material": "amorphous B₆₀C₁₇N₁₅H₈ at 2.468 g/cm³", "nominal_atomic_percent": {"B": 60.0, "C": 17.0, "H": 8.0, "N": 15.0}, "how_its_cells_were_made": "Learned potentials (NEPs) cooled 6 melts of about 106 atoms (starting temperature 3700 to 4000 K) at 8.4 to 130 K/ps, at the stated density. Of several coolings of each, the amorphous one of lowest energy was annealed by the learned potential PET-MAD. The amorphous ones were 6 from NEP89. VASP, in r²SCAN+rVV10 without spin, then relaxed each glass's atoms at 0 K. Springs hindered gas molecules from forming while it was hot. The density is an input. So fast a quench leaves far more dangling bonds than a real film has, and the composition may really crystallise or unmix.", "cell": "Number 3 of 6. One cell's values scatter about the glass's.", "atoms_in_the_cell": {"B": 64, "C": 18, "H": 8, "N": 16}, "structure": {"method": "A learned potential's quench, last relaxed in r²SCAN+rVV10 by our DFT code.", "cubic_cell_side_angstrom": 9.154, "positions_angstrom": {"B": [[3.74, 1.96, 3.47], [5.94, 0.62, 6.91], [7.43, 7.69, 1.06], [8.62, 3.79, 0.51], [1.45, 6.1, 2.19], [1.69, 5.11, 6.22], [8.83, 5.73, 8.19], [5.99, 7.74, 3.78], [2.7, 0.09, 8.56], [2.84, 2.55, 7.91], [7.81, 1.17, 1.41], [7.52, 8.06, 4.55], [6.2, 7.36, 5.56], [1.15, 7.9, 3.87], [5.75, 7.45, 8.26], [6.47, 0.48, 0.37], [8.35, 7.18, 8.88], [8.64, 2.61, 1.78], [6.07, 5.06, 6.97], [2.75, 6.86, 0.03], [8.22, 0.27, 5.19], [0.53, 4.44, 7.31], [3.79, 7.72, 6.84], [2.02, 3.48, 2.62], [0.27, 5.56, 4.64], [8.34, 0.11, 0.25], [8.31, 6.63, 3.71], [7.19, 5.51, 8.82], [0.82, 2.35, 2.85], [0.16, 3.85, 2.72], [3.64, 8.86, 4.06], [8.76, 0.33, 6.86], [5.11, 1.93, 4.43], [6.29, 3.62, 1.29], [8.5, 8.87, 2.01], [7.11, 5.01, 4.01], [4.52, 4.12, 3.07], [4.76, 5.23, 0.36], [7.46, 7.76, 2.84], [4.78, 2.99, 6.53], [1.43, 1.77, 0.63], [5.55, 6.12, 4.24], [1.65, 8.49, 1.47], [8.62, 2.11, 7.62], [1.56, 7.05, 6.28], [3.58, 0.82, 6.3], [3.19, 5.08, 7.47], [1.49, 0.96, 3.18], [0.33, 7.23, 7.62], [5.06, 7.6, 1.75], [7.86, 6.47, 5.42], [6.54, 6.3, 2.77], [6.13, 3.63, 3.26], [8.96, 1.94, 0.17], [0.07, 6.0, 6.44], [3.82, 2.76, 1.03], [0.74, 0.37, 5.52], [5.7, 2.84, 8.4], [6.89, 2.33, 2.31], [7.43, 2.8, 6.45], [7.62, 1.87, 4.86], [8.71, 3.13, 5.18], [0.2, 1.58, 4.52], [1.92, 4.42, 0.37]], "C": [[3.02, 6.23, 6.41], [0.75, 6.49, 3.52], [7.41, 1.15, 6.45], [3.38, 3.63, 6.89], [8.69, 4.29, 4.12], [3.25, 8.68, 5.56], [5.93, 8.17, 0.54], [4.77, 8.46, 3.06], [6.49, 2.12, 3.84], [8.72, 8.51, 8.08], [6.43, 5.7, 5.58], [1.71, 8.29, 5.31], [5.59, 8.11, 6.86], [4.35, 5.61, 3.27], [9.01, 3.22, 6.69], [6.14, 3.53, 7.07], [2.49, 3.84, 5.59], [5.06, 6.02, 1.86]], "H": [[5.05, 0.29, 2.68], [4.15, 1.61, 1.08], [3.45, 6.04, 5.43], [3.36, 6.06, 3.39], [0.74, 0.99, 6.75], [4.79, 1.04, 8.67], [3.13, 4.15, 4.77], [1.91, 2.96, 5.33]], "N": [[4.83, 1.59, 5.96], [2.47, 2.92, 0.2], [5.0, 3.61, 0.43], [3.47, 3.16, 2.59], [2.03, 0.41, 0.62], [1.56, 4.68, 1.9], [3.16, 7.92, 8.29], [0.86, 8.83, 2.69], [3.11, 5.41, 8.95], [5.77, 5.87, 8.33], [2.88, 0.88, 3.51], [7.31, 4.39, 0.55], [5.74, 1.31, 8.41], [1.97, 7.11, 1.24], [2.95, 1.17, 7.59], [0.52, 4.58, 8.86]]}}, "density": {"method": "It's an input.", "g_per_cm3": 2.47}, "pressure": {"method": "The static pressure at that density, in r²SCAN+rVV10 by our DFT code.", "known_error": "It was within 1.5 GPa of VASP's in 19 films. It depends on the quench, and isn't a prediction of a deposited film's stress.", "gpa": -1.3}, "thermal_conductivity": {"method": "Calculated by the harmonic theory of Allen and Feldman, in r²SCAN+rVV10 without spin, by our plane-wave PAW DFT code. That relaxed the cell's atoms again at its volume, to 0.003 eV/Å, and found its force constants by perturbation theory, at 500 eV and the k-point (¼, ¼, ¼). They were interpolated to 4×4×4 wavevectors. The long-ranged forces of the Born charges are left out in this cell, and the levels there are smeared by 0.05 eV. A mode's diffusivity sums its couplings to the others by the heat flux, and we gave that sum's delta function a Gaussian's standard deviation of 2.2 meV, which is four spacings of the lower half of the modes. The modes have Bose–Einstein statistics, and the structure is frozen at every temperature. Anharmonicity, the long free paths of sound waves, any electrons' heat and a film's interfaces are left out.", "known_error": "It failed its check, and can read far too low. For 17 films of silicon nitride, silicon and carbon at room temperature, it gave a median 0.7 of the measured value, and 0.4 to 1.0 for eight in ten. It told them apart no better than one constant does. Hydrogenated silicon came out at a third of the measured value, and a bulk diamond-like carbon at under a tenth. Three carbon films read 0.8 to 1.5 at room temperature, and 0.4 to 0.9 at 100 K.", "cautions": ["Some of these results are doubtful; see the notes after them."], "at_300_k_w_per_m_k": 1.76, "along_x_y_and_z_at_300_k_w_per_m_k": [1.39, 2.13, 1.77], "by_temperature_w_per_m_k": {"100 K": 0.479, "150 K": 0.862, "200 K": 1.22, "250 K": 1.52, "300 K": 1.76, "400 K": 2.1, "500 K": 2.32, "600 K": 2.45}, "notes_on_the_results": {"cautions": ["In this cell, halving or doubling the Gaussian changes the value at 300 K by 11%.", "In this cell, halving or doubling the Gaussian changes the value at 100 K by 33%.", "Its response to a field was very uneven, or off by over 10% by the program's estimate, so it was run again without the field."]}}, "run_times": ["r²SCAN+rVV10 relaxation, perturbation theory with a field and Allen–Feldman sums in our DFT code (106 atoms): 467 s on 16 vCPUs (AMD EPYC).", "r²SCAN+rVV10 relaxation, perturbation theory and Allen–Feldman sums in our DFT code (106 atoms): 321 s on 16 vCPUs (AMD EPYC)."]}